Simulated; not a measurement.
{"material": "amorphous SiO₂ on InSb", "family": "amorphous insulators on silicon, germanium and other cubic channels", "design": {"channel": "InSb", "host": "Si", "guest": null, "share": 0.1, "nitrogen": 0}, "what": "one periodic stack of amorphous SiO₂ and InSb(001), with two interfaces", "formula": "In48O146Sb40Si67", "method": "A stack is periodic, with two abrupt interfaces on InSb(001), and has no native oxide, interlayer, hydrogen or fixed charge. Both of the channel's faces end in In. The insulator has just enough extra anions to take the electrons of the faces' cut bonds. The insulator was melted and quenched between the faces by the learned potential PET-MAD, with every mass set to 25 u, under restraints that keep the channel whole, its back bonds free of anions, the anions apart and the film unpolarised. Then r²SCAN relaxed it for up to about eight steps at one k-point, with the channel's inner planes held, and lined up the two sides by the potentials at their atoms. The insulator's edges are medians over 6 cells of the glass alone, which PET-MAD quenched and r²SCAN relaxed. They are from PBE0 with 1/ε∞ of exact exchange, in one snapshot of PET-MAD's zero-point and 300 K vibrations. The channel's edges are HSE06's at r²SCAN's lattice, with the valence edge raised as spin–orbit coupling raises r²SCAN's. The code is our DFT code, but for the channel's lattice and spin–orbit shift and the glass's ε∞, which are VASP's.", "check_against_measurements": {"summary": "This method failed its check, against internal photoemission from one group on 12 channels and photoemission from seven groups on silicon. Between channels, a change in the insulator's conduction edge over the channel's valence edge was 0.68 eV off (root mean square), where 0.5 was allowed and predicting no change gives 0.70. A change of insulator was 0.69 eV off for electrons, against 0.64, and 0.87 for holes, against 0.92. Without silica, both were about twice as far off as predicting no change. Against internal photoemission, the conduction edges of insulators other than silica lay 0.5 eV too low on silicon, on average, and 0.5 eV too high on germanium. Barriers for holes were 0.7 eV too high on average, and Al₂O₃'s and HfO₂'s on silicon 0.9 to 2.3 eV too high. Nine of the alloy channels weren't compared, SiGe among them. The channel's gap, which the barrier for electrons subtracts, is unchecked, as are the density, the permittivity and the bonds.", "properties": {}}, "caveats": ["The potential feels no long-range field, and it sets where the ions near the interface end up, and so the interface's dipole. Melting eight pairs again in r²SCAN moved their mean barriers by up to 0.7 eV, and the standard errors leave that out.", "A stack has a gap if r²SCAN gives it over 0.3 eV at its one k-point. The others are averaged in, and the mean is unsound if they are the majority.", "By our own rule, a cell is partly crystallised if its cations' strongest Bragg peak is over half a perfect crystal's. Glassy ones have 0.15 to 0.4 of it, and some lie between.", "The hybrid's gaps of these glasses can miss those of real films by about 2 eV either way. Silica's is 9.9 eV against a measured 8.9 (Afanas'ev and Stesmans, 2000)."], "caution": "Some of these results are doubtful; see the notes after them.", "this_stack": {"electron_barrier_ev": 4.704, "hole_barrier_ev": 5.109, "r2scan_gap_at_one_k_point_ev": 0.804}, "mean_of_all_stacks": {"electron_barrier_ev": 4.826, "hole_barrier_ev": 4.987, "percent_with_a_gap": 70.0}, "partly_crystallised": false, "strongest_bragg_peak_of_the_cations": 0.136, "mean_atom_of_the_channel_faces": {"bonds_to_insulator_anions": 2.25, "bonds_to_insulator_cations": 0.188, "bonds_along_the_face": 0.0, "share_with_under_four_bonds": 0.062}, "largest_force_left_ev_angstrom": 0.046, "quench_ps": 13.8, "structure_from_learned_potential": {"lattice_angstrom": [[13.113, 0.0, 0.0], [0.0, 13.113, 0.0], [0.0, 0.0, 34.583]], "sites_fractional": [["In", 0.0134, 0.0231, 0.4767], ["In", 0.2706, 0.262, 0.465], ["In", 0.0189, 0.5258, 0.4809], ["In", 0.2069, 0.7934, 0.491], ["In", 0.4708, 0.9686, 0.4619], ["In", 0.7262, 0.2373, 0.4778], ["In", 0.4639, 0.4841, 0.4652], ["In", 0.7517, 0.7385, 0.4684], ["Sb", 0.1226, 0.3837, 0.4296], ["Sb", 0.3821, 0.1274, 0.4191], ["Sb", 0.1201, 0.8879, 0.4255], ["Sb", 0.3491, 0.6401, 0.4307], ["Sb", 0.624, 0.3784, 0.428], ["Sb", 0.8671, 0.1305, 0.4269], ["Sb", 0.6285, 0.8683, 0.4224], ["Sb", 0.8782, 0.6134, 0.424], ["In", 0.9934, 0.2501, 0.3807], ["In", 0.2506, 0.9996, 0.3769], ["In", 0.9993, 0.7499, 0.3795], ["In", 0.2539, 0.5073, 0.3795], ["In", 0.5116, 0.2578, 0.377], ["In", 0.7539, 0.0048, 0.3789], ["In", 0.4901, 0.7385, 0.3806], ["In", 0.7457, 0.4967, 0.378], ["Sb", 0.125, 0.125, 0.3318], ["Sb", 0.375, 0.375, 0.3318], ["Sb", 0.125, 0.625, 0.3318], ["Sb", 0.375, 0.875, 0.3318], ["Sb", 0.625, 0.125, 0.3318], ["Sb", 0.875, 0.375, 0.3318], ["Sb", 0.625, 0.625, 0.3318], ["Sb", 0.875, 0.875, 0.3318], ["In", 0.0, 0.0, 0.2844], ["In", 0.25, 0.25, 0.2844], ["In", 0.0, 0.5, 0.2844], ["In", 0.25, 0.75, 0.2844], ["In", 0.5, 0.0, 0.2844], ["In", 0.75, 0.25, 0.2844], ["In", 0.5, 0.5, 0.2844], ["In", 0.75, 0.75, 0.2844], ["Sb", 0.125, 0.375, 0.237], ["Sb", 0.375, 0.125, 0.237], ["Sb", 0.125, 0.875, 0.237], ["Sb", 0.375, 0.625, 0.237], ["Sb", 0.625, 0.375, 0.237], ["Sb", 0.875, 0.125, 0.237], ["Sb", 0.625, 0.875, 0.237], ["Sb", 0.875, 0.625, 0.237], ["In", 0.0, 0.25, 0.1896], ["In", 0.25, 0.0, 0.1896], ["In", 0.0, 0.75, 0.1896], ["In", 0.25, 0.5, 0.1896], ["In", 0.5, 0.25, 0.1896], ["In", 0.75, 0.0, 0.1896], ["In", 0.5, 0.75, 0.1896], ["In", 0.75, 0.5, 0.1896], ["Sb", 0.125, 0.125, 0.1422], ["Sb", 0.375, 0.375, 0.1422], ["Sb", 0.125, 0.625, 0.1422], ["Sb", 0.375, 0.875, 0.1422], ["Sb", 0.625, 0.125, 0.1422], ["Sb", 0.875, 0.375, 0.1422], ["Sb", 0.625, 0.625, 0.1422], ["Sb", 0.875, 0.875, 0.1422], ["In", 0.9936, 0.0056, 0.0942], ["In", 0.2498, 0.2507, 0.0952], ["In", 0.9953, 0.5017, 0.0933], ["In", 0.2521, 0.7474, 0.0968], ["In", 0.5043, 0.996, 0.0963], ["In", 0.7687, 0.2335, 0.0968], ["In", 0.5064, 0.4944, 0.0947], ["In", 0.7557, 0.7435, 0.0949], ["Sb", 0.1074, 0.3536, 0.0475], ["Sb", 0.4, 0.1436, 0.054], ["Sb", 0.1363, 0.8851, 0.0526], ["Sb", 0.3749, 0.6195, 0.0496], ["Sb", 0.6603, 0.3773, 0.0535], ["Sb", 0.8877, 0.1327, 0.0406], ["Sb", 0.6176, 0.8608, 0.0512], ["Sb", 0.8561, 0.6081, 0.0453], ["In", 0.0019, 0.2846, 0.9764], ["In", 0.2887, 0.0047, 0.0116], ["In", 0.015, 0.7295, 0.0209], ["In", 0.2221, 0.5069, 0.0129], ["In", 0.5617, 0.2311, 0.0075], ["In", 0.7336, 0.003, 0.0108], ["In", 0.5035, 0.7343, 0.0004], ["In", 0.7722, 0.4242, 0.9848], ["O", 0.3484, 0.5104, 0.8173], ["O", 0.2626, 0.4883, 0.5349], ["O", 0.4973, 0.1271, 0.9206], ["O", 0.9528, 0.0687, 0.6357], ["O", 0.2725, 0.7565, 0.6123], ["O", 0.0089, 0.4933, 0.7569], ["O", 0.6274, 0.3397, 0.9648], ["O", 0.1057, 0.9467, 0.5914], ["O", 0.1471, 0.2382, 0.7464], ["Si", 0.0387, 0.8941, 0.5582], ["O", 0.3275, 0.9576, 0.7603], ["Si", 0.0565, 0.7757, 0.8226], ["Si", 0.8775, 0.1438, 0.7957], ["Si", 0.0558, 0.5715, 0.7889], ["Si", 0.8097, 0.8336, 0.9392], ["O", 0.741, 0.6021, 0.7811], ["O", 0.0272, 0.1169, 0.7033], ["O", 0.6456, 0.9095, 0.8376], ["Si", 0.7841, 0.4003, 0.7156], ["O", 0.9191, 0.4576, 0.5956], ["Si", 0.8918, 0.8396, 0.7194], ["O", 0.4218, 0.1571, 0.5469], ["O", 0.3485, 0.8245, 0.7043], ["Si", 0.5691, 0.5677, 0.883], ["Si", 0.8867, 0.0718, 0.8747], ["O", 0.2273, 0.8873, 0.9661], ["O", 0.9116, 0.3642, 0.8326], ["O", 0.862, 0.6269, 0.5634], ["Si", 0.5679, 0.4605, 0.7274], ["O", 0.1776, 0.5713, 0.7849], ["Si", 0.052, 0.5276, 0.9597], ["O", 0.4426, 0.2413, 0.7806], ["O", 0.0762, 0.8827, 0.8013], ["O", 0.7904, 0.2282, 0.806], ["O", 0.8402, 0.2894, 0.9584], ["O", 0.5966, 0.6446, 0.6486], ["O", 0.3977, 0.7451, 0.9561], ["O", 0.6151, 0.906, 0.5956], ["Si", 0.8645, 0.5657, 0.6042], ["Si", 0.2835, 0.8522, 0.7423], ["O", 0.3329, 0.5666, 0.7416], ["O", 0.8482, 0.7565, 0.7503], ["O", 0.4926, 0.8933, 0.7927], ["Si", 0.4717, 0.2375, 0.7352], ["O", 0.0023, 0.1408, 0.5149], ["Si", 0.1128, 0.3437, 0.6529], ["O", 0.4176, 0.4183, 0.5726], ["O", 0.3242, 0.8973, 0.9091], ["O", 0.8799, 0.1747, 0.9009], ["O", 0.1071, 0.402, 0.6116], ["O", 0.5913, 0.2077, 0.5073], ["O", 0.1466, 0.0896, 0.6432], ["O", 0.1013, 0.3365, 0.8102], ["O", 0.5689, 0.4552, 0.6203], ["O", 0.6523, 0.6653, 0.5019], ["O", 0.5959, 0.1726, 0.6652], ["O", 0.368, 0.8789, 0.5664], ["O", 0.6094, 0.6144, 0.5744], ["O", 0.072, 0.5026, 0.5474], ["O", 0.1144, 0.8688, 0.9038], ["Si", 0.543, 0.1879, 0.5492], ["O", 0.933, 0.635, 0.6324], ["Si", 0.0234, 0.4127, 0.5778], ["O", 0.1057, 0.0489, 0.7658], ["O", 0.5704, 0.4969, 0.7724], ["O", 0.4117, 0.9315, 0.9831], ["O", 0.6545, 0.9744, 0.7616], ["Si", 0.34, 0.8568, 0.6109], ["Si", 0.996, 0.4892, 0.7101], ["Si", 0.4223, 0.2166, 0.9041], ["O", 0.6058, 0.6238, 0.9861], ["O", 0.7262, 0.9574, 0.5337], ["O", 0.0943, 0.6066, 0.9926], ["Si", 0.2816, 0.5095, 0.7778], ["O", 0.6072, 0.5838, 0.8389], ["O", 0.7396, 0.112, 0.7128], ["Si", 0.0009, 0.6868, 0.6658], ["Si", 0.6003, 0.0753, 0.9376], ["O", 0.166, 0.8735, 0.7314], ["O", 0.2602, 0.3908, 0.7678], ["Si", 0.1436, 0.4936, 0.9017], ["Si", 0.0388, 0.1325, 0.6577], ["Si", 0.2262, 0.6607, 0.6348], ["Si", 0.205, 0.1589, 0.942], ["Si", 0.3355, 0.3909, 0.54], ["O", 0.9622, 0.1955, 0.768], ["O", 0.5273, 0.1272, 0.7287], ["O", 0.5027, 0.5374, 0.5175], ["O", 0.119, 0.7009, 0.6528], ["O", 0.4401, 0.8402, 0.6366], ["O", 0.4455, 0.5576, 0.8837], ["Si", 0.4382, 0.8425, 0.5313], ["Si", 0.2077, 0.9325, 0.9211], ["O", 0.2615, 0.217, 0.8089], ["O", 0.4033, 0.0671, 0.8163], ["O", 0.9538, 0.9811, 0.8928], ["O", 0.029, 0.2536, 0.6499], ["O", 0.982, 0.6651, 0.5025], ["O", 0.2879, 0.7643, 0.7757], ["Si", 0.6876, 0.924, 0.6339], ["O", 0.1637, 0.4631, 0.9489], ["Si", 0.6849, 0.6349, 0.9507], ["O", 0.1885, 0.6712, 0.5281], ["Si", 0.8108, 0.351, 0.805], ["O", 0.2548, 0.1436, 0.5029], ["Si", 0.7568, 0.0128, 0.7396], ["O", 0.3706, 0.8602, 0.492], ["O", 0.0521, 0.5739, 0.9155], ["O", 0.7705, 0.0353, 0.8678], ["Si", 0.993, 0.8642, 0.8964], ["O", 0.8357, 0.79, 0.5235], ["O", 0.0083, 0.6085, 0.7012], ["Si", 0.2974, 0.1693, 0.5453], ["O", 0.6003, 0.0882, 0.5675], ["Si", 0.7357, 0.707, 0.7563], ["O", 0.6109, 0.4618, 0.8994], ["Si", 0.1939, 0.2961, 0.7838], ["Si", 0.5645, 0.6348, 0.5315], ["Si", 0.0828, 0.9299, 0.7587], ["O", 0.4242, 0.3156, 0.6371], ["O", 0.0822, 0.4215, 0.6879], ["O", 0.7637, 0.8482, 0.8955], ["Si", 0.4943, 0.3667, 0.6034], ["O", 0.7091, 0.8106, 0.6506], ["O", 0.2409, 0.0977, 0.5764], ["O", 0.2727, 0.2902, 0.5541], ["O", 0.375, 0.3648, 0.4956], ["Si", 0.4481, 0.868, 0.6819], ["O", 0.6843, 0.4728, 0.7121], ["Si", 0.0608, 0.1505, 0.7459], ["O", 0.1679, 0.7451, 0.8389], ["O", 0.7832, 0.1738, 0.6392], ["O", 0.3102, 0.6178, 0.6663], ["O", 0.3509, 0.6934, 0.8456], ["O", 0.784, 0.9855, 0.6159], ["O", 0.7196, 0.4256, 0.8193], ["Si", 0.6968, 0.9402, 0.878], ["O", 0.9766, 0.9113, 0.738], ["O", 0.0271, 0.5218, 0.83], ["O", 0.7519, 0.5434, 0.62], ["O", 0.2239, 0.2907, 0.6571], ["Si", 0.6299, 0.5632, 0.6157], ["O", 0.4867, 0.3178, 0.915], ["O", 0.3101, 0.2112, 0.9234], ["O", 0.5914, 0.0752, 0.9853], ["O", 0.7611, 0.5394, 0.9476], ["Si", 0.9272, 0.2143, 0.5388], ["O", 0.4904, 0.5302, 0.7014], ["O", 0.7989, 0.9335, 0.9648], ["O", 0.6325, 0.9872, 0.6683], ["O", 0.3245, 0.4314, 0.6865], ["Si", 0.6054, 0.3524, 0.9186], ["Si", 0.847, 0.0933, 0.614], ["O", 0.7493, 0.2997, 0.693], ["O", 0.0868, 0.3983, 0.8805], ["Si", 0.6151, 0.8906, 0.793], ["O", 0.4521, 0.9924, 0.6857], ["O", 0.5299, 0.9303, 0.526], ["Si", 0.2804, 0.7736, 0.823], ["O", 0.966, 0.4478, 0.9728], ["O", 0.2024, 0.5816, 0.5995], ["O", 0.2803, 0.9544, 0.6271], ["O", 0.1058, 0.2308, 0.9382], ["Si", 0.55, 0.0696, 0.6871], ["Si", 0.3801, 0.1875, 0.8154], ["Si", 0.6361, 0.7352, 0.6764], ["O", 0.5457, 0.803, 0.6961], ["O", 0.7999, 0.9212, 0.7122], ["O", 0.9776, 0.7962, 0.8576], ["O", 0.9328, 0.8106, 0.9324], ["O", 0.7097, 0.1341, 0.9365], ["O", 0.8323, 0.0446, 0.7743], ["Si", 0.3388, 0.3175, 0.6711], ["O", 0.2215, 0.1286, 0.9864], ["O", 0.3187, 0.8889, 0.8314], ["O", 0.0976, 0.9023, 0.517], ["Si", 0.1847, 0.5696, 0.5534], ["O", 0.0187, 0.689, 0.7921], ["O", 0.6592, 0.7817, 0.7795], ["O", 0.5375, 0.34, 0.7261], ["Si", 0.1919, 0.0238, 0.6084], ["O", 0.7042, 0.2953, 0.8982], ["O", 0.8698, 0.148, 0.5732], ["O", 0.1879, 0.0525, 0.917], ["O", 0.2436, 0.5388, 0.8814], ["O", 0.8844, 0.4512, 0.6961], ["O", 0.8704, 0.9472, 0.4807], ["Si", 0.9265, 0.7102, 0.5399], ["O", 0.6145, 0.9733, 0.9115], ["O", 0.0007, 0.3067, 0.5566], ["O", 0.6959, 0.6865, 0.7127], ["Si", 0.3877, 0.9538, 0.8011], ["Si", 0.7837, 0.2256, 0.9232], ["O", 0.4841, 0.7319, 0.5367], ["O", 0.8205, 0.3782, 0.7594], ["O", 0.9413, 0.7876, 0.6811], ["Si", 0.366, 0.5416, 0.6977], ["Si", 0.8391, 0.9177, 0.5235], ["O", 0.3746, 0.2413, 0.7056], ["O", 0.0056, 0.7754, 0.5668], ["O", 0.7549, 0.7365, 0.9583], ["Si", 0.6198, 0.9717, 0.5565], ["O", 0.9357, 0.1049, 0.834], ["O", 0.6188, 0.654, 0.9105], ["Si", 0.3463, 0.5747, 0.8574], ["Si", 0.6601, 0.5266, 0.803], ["O", 0.84, 0.274, 0.515], ["O", 0.5578, 0.2796, 0.5804], ["Si", 0.7163, 0.1905, 0.6772], ["Si", 0.0285, 0.4006, 0.8386], ["O", 0.4149, 0.2238, 0.8577], ["Si", 0.3535, 0.8576, 0.9533], ["O", 0.927, 0.9498, 0.5543]]}, "structure_after_r2scan": {"lattice_angstrom": [[13.113, 0.0, 0.0], [0.0, 13.113, 0.0], [0.0, 0.0, 34.583]], "sites_fractional": [["In", 0.002, 0.0224, 0.4743], ["In", 0.2681, 0.2602, 0.4659], ["In", 0.0124, 0.5293, 0.4808], ["In", 0.2035, 0.7923, 0.4914], ["In", 0.4676, 0.9753, 0.4618], ["In", 0.7202, 0.2398, 0.4777], ["In", 0.4594, 0.4854, 0.4667], ["In", 0.7482, 0.7416, 0.4688], ["Sb", 0.1199, 0.384, 0.4315], ["Sb", 0.38, 0.1312, 0.4184], ["Sb", 0.1189, 0.8889, 0.426], ["Sb", 0.3458, 0.6399, 0.4314], ["Sb", 0.6209, 0.3831, 0.4293], ["Sb", 0.8603, 0.1339, 0.4262], ["Sb", 0.6243, 0.8707, 0.4234], ["Sb", 0.8752, 0.6173, 0.4243], ["In", 0.9936, 0.2513, 0.3812], ["In", 0.2498, 0.9987, 0.377], ["In", 0.0003, 0.7511, 0.3796], ["In", 0.2511, 0.5045, 0.3802], ["In", 0.5137, 0.26, 0.377], ["In", 0.7517, 0.0024, 0.3787], ["In", 0.4892, 0.738, 0.381], ["In", 0.7458, 0.4965, 0.3781], ["Sb", 0.125, 0.125, 0.3318], ["Sb", 0.375, 0.375, 0.3318], ["Sb", 0.125, 0.625, 0.3318], ["Sb", 0.375, 0.875, 0.3318], ["Sb", 0.625, 0.125, 0.3318], ["Sb", 0.875, 0.375, 0.3318], ["Sb", 0.625, 0.625, 0.3318], ["Sb", 0.875, 0.875, 0.3318], ["In", 0.0, 0.0, 0.2844], ["In", 0.25, 0.25, 0.2844], ["In", 0.0, 0.5, 0.2844], ["In", 0.25, 0.75, 0.2844], ["In", 0.5, 0.0, 0.2844], ["In", 0.75, 0.25, 0.2844], ["In", 0.5, 0.5, 0.2844], ["In", 0.75, 0.75, 0.2844], ["Sb", 0.125, 0.375, 0.237], ["Sb", 0.375, 0.125, 0.237], ["Sb", 0.125, 0.875, 0.237], ["Sb", 0.375, 0.625, 0.237], ["Sb", 0.625, 0.375, 0.237], ["Sb", 0.875, 0.125, 0.237], ["Sb", 0.625, 0.875, 0.237], ["Sb", 0.875, 0.625, 0.237], ["In", 0.0, 0.25, 0.1896], ["In", 0.25, 0.0, 0.1896], ["In", 0.0, 0.75, 0.1896], ["In", 0.25, 0.5, 0.1896], ["In", 0.5, 0.25, 0.1896], ["In", 0.75, 0.0, 0.1896], ["In", 0.5, 0.75, 0.1896], ["In", 0.75, 0.5, 0.1896], ["Sb", 0.125, 0.125, 0.1422], ["Sb", 0.375, 0.375, 0.1422], ["Sb", 0.125, 0.625, 0.1422], ["Sb", 0.375, 0.875, 0.1422], ["Sb", 0.625, 0.125, 0.1422], ["Sb", 0.875, 0.375, 0.1422], ["Sb", 0.625, 0.625, 0.1422], ["Sb", 0.875, 0.875, 0.1422], ["In", 0.9939, 0.0057, 0.0934], ["In", 0.2486, 0.2517, 0.0952], ["In", 0.9961, 0.5014, 0.093], ["In", 0.2487, 0.7498, 0.0966], ["In", 0.5052, 0.9959, 0.0961], ["In", 0.7671, 0.2355, 0.0959], ["In", 0.5024, 0.498, 0.0948], ["In", 0.7539, 0.7445, 0.0942], ["Sb", 0.107, 0.3535, 0.0466], ["Sb", 0.3961, 0.1415, 0.0534], ["Sb", 0.1335, 0.8841, 0.0501], ["Sb", 0.3726, 0.6231, 0.0484], ["Sb", 0.6521, 0.3769, 0.0531], ["Sb", 0.8856, 0.1336, 0.0387], ["Sb", 0.6153, 0.8611, 0.049], ["Sb", 0.8533, 0.605, 0.0441], ["In", 0.9925, 0.2847, 0.9764], ["In", 0.2824, 0.0064, 0.0102], ["In", 0.012, 0.728, 0.0195], ["In", 0.2227, 0.5063, 0.0121], ["In", 0.5526, 0.2307, 0.0065], ["In", 0.7308, 0.0041, 0.0087], ["In", 0.4953, 0.739, 0.998], ["In", 0.7566, 0.4259, 0.984], ["O", 0.3485, 0.4995, 0.8166], ["O", 0.2572, 0.4865, 0.5349], ["O", 0.4912, 0.1371, 0.9225], ["O", 0.953, 0.0697, 0.632], ["O", 0.276, 0.7522, 0.6112], ["O", 0.0127, 0.4917, 0.7551], ["O", 0.6131, 0.3403, 0.9627], ["O", 0.1015, 0.9461, 0.5918], ["O", 0.1381, 0.2387, 0.7437], ["Si", 0.0357, 0.8934, 0.5582], ["O", 0.3222, 0.9581, 0.7581], ["Si", 0.0565, 0.7762, 0.8201], ["Si", 0.8705, 0.1455, 0.7941], ["Si", 0.0563, 0.5696, 0.7878], ["Si", 0.8047, 0.8381, 0.9361], ["O", 0.7399, 0.6027, 0.7802], ["O", 0.0154, 0.1145, 0.7018], ["O", 0.6354, 0.9169, 0.8356], ["Si", 0.784, 0.4016, 0.7145], ["O", 0.9173, 0.4535, 0.5969], ["Si", 0.8893, 0.8389, 0.718], ["O", 0.4183, 0.1572, 0.5488], ["O", 0.3462, 0.8271, 0.7016], ["Si", 0.5668, 0.5712, 0.882], ["Si", 0.8792, 0.0765, 0.8733], ["O", 0.2222, 0.8922, 0.9628], ["O", 0.9099, 0.3606, 0.8313], ["O", 0.8617, 0.6216, 0.5632], ["Si", 0.5673, 0.4612, 0.7265], ["O", 0.1788, 0.5673, 0.7862], ["Si", 0.0527, 0.5259, 0.9584], ["O", 0.4422, 0.2402, 0.7802], ["O", 0.0815, 0.8809, 0.7981], ["O", 0.783, 0.2301, 0.8038], ["O", 0.8297, 0.2939, 0.9574], ["O", 0.5943, 0.6456, 0.6478], ["O", 0.3921, 0.7511, 0.953], ["O", 0.6157, 0.9047, 0.594], ["Si", 0.8631, 0.5623, 0.6043], ["Si", 0.2782, 0.8545, 0.7389], ["O", 0.3319, 0.5621, 0.7415], ["O", 0.847, 0.7548, 0.7485], ["O", 0.4887, 0.8886, 0.7881], ["Si", 0.4707, 0.2381, 0.7346], ["O", 0.9965, 0.1396, 0.5135], ["Si", 0.1134, 0.3421, 0.6514], ["O", 0.4106, 0.417, 0.5736], ["O", 0.3191, 0.9048, 0.906], ["O", 0.8726, 0.1779, 0.9002], ["O", 0.1071, 0.3978, 0.6098], ["O", 0.5858, 0.2017, 0.5066], ["O", 0.1454, 0.0848, 0.6448], ["O", 0.1003, 0.3334, 0.8093], ["O", 0.566, 0.457, 0.6191], ["O", 0.6495, 0.6572, 0.4993], ["O", 0.5964, 0.1743, 0.6637], ["O", 0.3649, 0.8765, 0.5647], ["O", 0.6111, 0.6165, 0.5736], ["O", 0.0669, 0.503, 0.5479], ["O", 0.1092, 0.8755, 0.9006], ["Si", 0.5395, 0.1869, 0.5492], ["O", 0.9318, 0.6324, 0.6322], ["Si", 0.0203, 0.4105, 0.5772], ["O", 0.0987, 0.0507, 0.7642], ["O", 0.5703, 0.4975, 0.7714], ["O", 0.4064, 0.9373, 0.9801], ["O", 0.6501, 0.974, 0.7591], ["Si", 0.3395, 0.8549, 0.6093], ["Si", 0.9972, 0.4893, 0.7085], ["Si", 0.4141, 0.2208, 0.9028], ["O", 0.6014, 0.6304, 0.9849], ["O", 0.7249, 0.9626, 0.5324], ["O", 0.0937, 0.6052, 0.9915], ["Si", 0.2807, 0.5034, 0.7773], ["O", 0.6056, 0.5856, 0.8379], ["O", 0.7376, 0.1114, 0.7115], ["Si", 0.0003, 0.6869, 0.6647], ["Si", 0.5936, 0.0792, 0.9371], ["O", 0.1621, 0.8795, 0.7268], ["O", 0.2565, 0.3867, 0.7656], ["Si", 0.1427, 0.4932, 0.9002], ["Si", 0.0362, 0.1304, 0.6566], ["Si", 0.2247, 0.66, 0.6343], ["Si", 0.1983, 0.1638, 0.941], ["Si", 0.3304, 0.3896, 0.5403], ["O", 0.9542, 0.1967, 0.766], ["O", 0.5275, 0.1291, 0.7271], ["O", 0.4977, 0.5372, 0.5193], ["O", 0.1178, 0.704, 0.6514], ["O", 0.4411, 0.8429, 0.6346], ["O", 0.4432, 0.5613, 0.8823], ["Si", 0.4379, 0.8435, 0.5298], ["Si", 0.2025, 0.9389, 0.9183], ["O", 0.2578, 0.2098, 0.8043], ["O", 0.4039, 0.0633, 0.8133], ["O", 0.9465, 0.9849, 0.8904], ["O", 0.0299, 0.2518, 0.6494], ["O", 0.9779, 0.6702, 0.5031], ["O", 0.2781, 0.765, 0.7717], ["Si", 0.6865, 0.924, 0.6325], ["O", 0.1647, 0.4626, 0.9471], ["Si", 0.6811, 0.6403, 0.9497], ["O", 0.1842, 0.6699, 0.5286], ["Si", 0.8082, 0.3521, 0.8038], ["O", 0.255, 0.14, 0.5033], ["Si", 0.7539, 0.0121, 0.7381], ["O", 0.3703, 0.861, 0.4907], ["O", 0.0513, 0.5731, 0.9143], ["O", 0.7629, 0.0405, 0.866], ["Si", 0.9881, 0.8686, 0.893], ["O", 0.8268, 0.7881, 0.5268], ["O", 0.01, 0.6089, 0.7002], ["Si", 0.2941, 0.1677, 0.5459], ["O", 0.5976, 0.0887, 0.5684], ["Si", 0.734, 0.7074, 0.7554], ["O", 0.6088, 0.4665, 0.8993], ["Si", 0.1892, 0.2923, 0.7812], ["Si", 0.5636, 0.6344, 0.5308], ["Si", 0.0804, 0.9314, 0.756], ["O", 0.4267, 0.3127, 0.6371], ["O", 0.0824, 0.4218, 0.6858], ["O", 0.7539, 0.8531, 0.8932], ["Si", 0.4924, 0.367, 0.6028], ["O", 0.7078, 0.811, 0.6499], ["O", 0.2373, 0.0976, 0.5775], ["O", 0.2671, 0.2886, 0.5537], ["O", 0.3725, 0.3641, 0.4964], ["Si", 0.4467, 0.8709, 0.68], ["O", 0.6833, 0.4727, 0.7106], ["Si", 0.0522, 0.1507, 0.7437], ["O", 0.1663, 0.7446, 0.8377], ["O", 0.7847, 0.1741, 0.6387], ["O", 0.3062, 0.6181, 0.667], ["O", 0.3484, 0.6868, 0.8392], ["O", 0.7832, 0.9856, 0.6148], ["O", 0.7186, 0.4275, 0.8188], ["Si", 0.688, 0.9462, 0.876], ["O", 0.9722, 0.9106, 0.7375], ["O", 0.0225, 0.5194, 0.8282], ["O", 0.75, 0.5425, 0.6203], ["O", 0.2247, 0.2898, 0.6558], ["Si", 0.6285, 0.5642, 0.6148], ["O", 0.4783, 0.325, 0.9086], ["O", 0.3037, 0.2188, 0.9235], ["O", 0.5873, 0.0746, 0.9847], ["O", 0.7569, 0.544, 0.9478], ["Si", 0.9226, 0.2147, 0.5371], ["O", 0.4893, 0.5313, 0.7008], ["O", 0.796, 0.9385, 0.9616], ["O", 0.631, 0.9883, 0.6665], ["O", 0.3251, 0.4314, 0.6845], ["Si", 0.5967, 0.355, 0.9161], ["Si", 0.845, 0.0939, 0.612], ["O", 0.7504, 0.2994, 0.6927], ["O", 0.0857, 0.3983, 0.8789], ["Si", 0.6109, 0.8912, 0.7909], ["O", 0.4513, 0.9952, 0.684], ["O", 0.5281, 0.9331, 0.5255], ["Si", 0.2768, 0.7706, 0.8192], ["O", 0.9672, 0.4471, 0.9719], ["O", 0.199, 0.5794, 0.5999], ["O", 0.2779, 0.9503, 0.6262], ["O", 0.0982, 0.2348, 0.9379], ["Si", 0.5499, 0.0715, 0.6855], ["Si", 0.376, 0.1828, 0.8132], ["Si", 0.6335, 0.7365, 0.6755], ["O", 0.5434, 0.8054, 0.6948], ["O", 0.7975, 0.9206, 0.711], ["O", 0.9748, 0.8014, 0.8538], ["O", 0.9267, 0.8135, 0.9282], ["O", 0.7034, 0.1372, 0.9361], ["O", 0.827, 0.044, 0.7736], ["Si", 0.3391, 0.3166, 0.6702], ["O", 0.2155, 0.1304, 0.985], ["O", 0.3185, 0.8842, 0.8285], ["O", 0.0971, 0.8983, 0.5178], ["Si", 0.18, 0.568, 0.5536], ["O", 0.0198, 0.6875, 0.7902], ["O", 0.6611, 0.7832, 0.7797], ["O", 0.5358, 0.341, 0.7256], ["Si", 0.189, 0.0212, 0.6088], ["O", 0.6959, 0.2966, 0.8966], ["O", 0.8627, 0.149, 0.5711], ["O", 0.1831, 0.0591, 0.9148], ["O", 0.2419, 0.539, 0.8793], ["O", 0.8846, 0.4521, 0.6952], ["O", 0.8675, 0.9329, 0.4795], ["Si", 0.9218, 0.7106, 0.541], ["O", 0.6053, 0.9803, 0.9092], ["O", 0.9969, 0.3061, 0.5551], ["O", 0.6914, 0.6878, 0.7122], ["Si", 0.3854, 0.9506, 0.7981], ["Si", 0.7759, 0.2292, 0.9221], ["O", 0.4872, 0.7345, 0.5352], ["O", 0.8194, 0.3822, 0.7586], ["O", 0.9399, 0.7876, 0.6797], ["Si", 0.3647, 0.5409, 0.6973], ["Si", 0.8357, 0.9147, 0.5232], ["O", 0.3727, 0.2419, 0.7054], ["O", 0.9989, 0.7765, 0.5685], ["O", 0.7512, 0.742, 0.9565], ["Si", 0.6187, 0.9736, 0.5556], ["O", 0.929, 0.1102, 0.8327], ["O", 0.6154, 0.6582, 0.9093], ["Si", 0.3448, 0.5713, 0.855], ["Si", 0.659, 0.5278, 0.8022], ["O", 0.8366, 0.2766, 0.5134], ["O", 0.5566, 0.2822, 0.5788], ["Si", 0.7165, 0.1913, 0.6762], ["Si", 0.0267, 0.3984, 0.8372], ["O", 0.4026, 0.2156, 0.8566], ["Si", 0.3481, 0.864, 0.9501], ["O", 0.9251, 0.9509, 0.5527]]}, "definitions": "The barrier for holes is the channel's valence edge less the insulator's, and that for electrons is the insulator's conduction edge less the channel's. By our own rule, the glass's valence edge passes over one filled level for every 20 anions, which in oxides usually puts it 0.2 to 0.7 eV under the highest, and with nitrogen can put it further. Its conduction edge passes over up to as many empty levels that are spread over fewer than ten atoms.", "notes_on_the_results": {"caveats": ["The channel has next to no gap in this calculation, and any that the real one has would lower the barrier for electrons."]}, "run_times": ["r²SCAN and HSE06 on the channel's crystal in our DFT code (8 atoms): 59 s on 16 vCPUs (AMD EPYC).", "melt, quench and vibrations of the glass with PET-MAD, 6 runs (117 atoms): 2,438 to 2,602 s each on 4 vCPUs (AMD EPYC).", "r²SCAN relaxation of the glass in our DFT code, 6 runs (117 atoms): 114 to 294 s each on 16 vCPUs (AMD EPYC, Intel Xeon).", "levels of the glass in our DFT code, once with HSE06 and twice with dielectric-dependent PBE0, 6 runs (117 atoms): 205 to 374 s each on 16 vCPUs (AMD EPYC, Intel Xeon).", "melt and quench of the insulator on the channel with PET-MAD, 10 runs (301 atoms): 887 to 1,749 s each on 16 vCPUs (AMD EPYC, Intel Xeon).", "r²SCAN relaxation of the stack in our DFT code, 10 runs (301 atoms): 329 to 1,142 s each on 16 vCPUs (AMD EPYC, Intel Xeon)."]}